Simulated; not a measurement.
{"formula": "Sr3Ga2N4", "space_group": "C2/c", "property": "orbital make-up of the electronic states", "method": {"name": "r²SCAN, with Löwdin's projections of the states", "program": "our DFT code", "known_error": "In our tests on 61 crystals, our DFT code and VASP agreed within 0.05 eV on a centre and 1 point on a share nine times in ten, but another choice of orbitals often changes a share by 10 to 60% of itself, and typically moves a centre by 0.1 eV, or by 0.3 for an early metal's d and 0.7 for a metal's p."}, "notes": ["Our DFT code projects the states on free atoms' orbitals, made orthogonal by Löwdin's method, and our own script averages over energy, so counts and shares are approximate.", "A shell's centre is the mean energy of the middle 80% of its filled states, over all its element's atoms, and its marks are the means around their 10% and 90% points. Its count includes its share of the bonds, so a formally empty shell has one too.", "What a shell has below the lowest energy that is counted, as in the 2s bands of N, O and F, is left out, so its count can be short.", "Energies are from the valence-band top, and states are counted down to −12 eV, or −17 for Ga 4s. A shell may have gaps between its marks, so its centre is a mean and needn't be a level. Weight in a distant band can pull a mark far out, and the centre too.", "The shares of the highest filled and the lowest empty state are means over any states that are degenerate with them. Those within 0.3 eV can differ, since a flatter band nearby can outweigh that state.", "The empty d shell of Sr is projected on for the shares, and not for the counts.", "The d shell of Sr is wide enough to take in part of the neighbours' states, so its weight in the filled states can be too high.", "The remaining notes are on the crystal's structure and ground state.", "The gap in r²SCAN is typically 20 to 30% too narrow, by our tests."], "caution": "Some of these results are doubtful; see the notes after them.", "structure": {"cell": {"a": 11.239, "b": 8.712, "c": 5.76, "beta": 92.54}, "sites": [["Sr", "4e", 0, 0.1023, 0.25], ["Sr", "8f", 0.121, 0.3637, 0.5571], ["Ga", "8f", 0.2055, 0.1184, 0.9175], ["N", "8f", 0.1245, 0.3171, 0.0195], ["N", "8f", 0.1652, 0.073, 0.5866]], "relaxed_in": "r²SCAN", "starting_structure": "a calculated one from the Alexandria database"}, "values": {"filled_shells": {"Ga 4s": {"electrons_per_atom": 0.8, "centre_eV": -7.01, "lower_mark_eV": -14.1, "upper_mark_eV": -3.8}, "Ga 4p": {"electrons_per_atom": 1.1, "centre_eV": -2.97, "lower_mark_eV": -8.6, "upper_mark_eV": -1.4}, "N 2p": {"electrons_per_atom": 4.5, "centre_eV": -1.69, "lower_mark_eV": -4.3, "upper_mark_eV": -0.5}}, "shares_within_0.3_eV_of_the_valence_band_top_percent": {"N 2p": 90, "Sr 4d": 4, "Ga 4p": 1, "the rest": 5}, "shares_within_0.3_eV_of_the_conduction_band_bottom_percent": {"Sr 4d": 15, "N 2p": 8, "Ga 4s": 7, "Ga 4p": 1, "the rest": 69}, "shares_of_the_highest_filled_state_percent": {"N 2p": 94, "Sr 4d": 1, "Ga 4p": 1, "the rest": 4}, "shares_of_the_lowest_empty_state_percent": {"Sr 4d": 10, "Ga 4s": 8, "N 2p": 3, "Ga 4p": 1, "the rest": 78}}, "ground_state": {"method": "r²SCAN", "program": "our DFT code", "energy_above_hull_meV_per_atom": 12, "magnetic_order": "none"}, "notes_on_the_results": {"notes": ["The rest of the states lies in shells that aren't named, such as most elements' outer s, or in no orbital, as between the atoms. At the conduction-band bottom it is so large that the named shells are a poor description. Most metals' empty p shells aren't projected on, so their neighbours' counts and shares take in part of that weight.", "The remaining notes are on the crystal's structure and ground state.", "The crystal lies 12 meV per atom above another structure of this formula, one from the Materials Project in space group Pnna."]}, "run_times": {"this_property": ["Our DFT code, r²SCAN single point with density of states, 2 runs (18 atoms, 80 k-points, 640-point k-mesh for the density of states): 39 to 47 s each on 16 vCPUs (AMD EPYC).", "Of these, the runs added for the analysis of the shells (methods run: r²SCAN) used 10 vCPU-minutes.", "Of these, the runs added for the analysis of the band edges (methods run: r²SCAN) used 13 vCPU-minutes.", "A calculation may also rest on runs that weren't added for it."]}}